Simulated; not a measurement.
{"formula": "CuTe2", "space_group": "Pa-3", "property": "surface energy and work function", "of": {"face": "(1 0 0)", "termination": "Te, with Cu at 0.80 Å beneath it as cut"}, "method": {"name": "r²SCAN on a slab", "program": "dft", "known_error": "In our r²SCAN tests, work functions were 0.2 eV too low on average and up to 0.7 (37 faces of 16 crystals), and five elements' mean surface energies within 21% of measurement; compounds' are untested."}, "notes": ["The surface stress is rough: in our test on one face of a metal, it went from 0.8 to 1.9 N/m with the mesh and the thickness.", "The cut breaks 9.1 Cu–Te (2.76 Å) bonds per nm², for the two new faces together.", "The slab is bare and stoichiometric. A learned potential (PET-OMat) chose its cut and starting positions, from which r²SCAN relaxed it, with its middle held. A reconstruction may have been missed, and no other thickness was tried.", "The values leave out spin–orbit coupling.", "The remaining notes are on the crystal's structure and ground state.", "A real form can lie above another if it is made at high pressure or temperature. DFT can also misrank two forms, as r²SCAN puts rutile above anatase, and hcp Co above bcc."], "caution": "Some of these results are doubtful; see the notes after them.", "values": {"surface_energy_J_per_m2": 0.18, "work_function_eV": 4.87, "tensile_surface_stress_averaged_over_directions_N_per_m": 1.4, "outer_atoms_move_out_from_slab_middle_A": {"Te": 0.06}}, "structure": {"cell": {"a": 6.638}, "sites": [["Cu", "4a", 0, 0, 0], ["Te", "8c", 0.3792, 0.3792, 0.3792]], "relaxed_in": "r²SCAN", "starting_structure": "a calculated one from the Materials Project", "slab": {"atoms": 24, "thickness_A": 13.3, "surface_cell": {"a": 6.64, "b": 6.64, "gamma": 90.0}}}, "ground_state": {"method": "r²SCAN", "program": "dft", "energy_above_hull_meV_per_atom": 56, "magnetic_order": "none"}, "notes_on_the_results": {"notes": ["The atoms of so soft a crystal can stay where the learned potential left them, with forces under the limit, so the outer atoms' moves are unsure.", "The remaining notes are on the crystal's structure and ground state.", "Another structure of this formula, one built by analogy with a form of AuTe₂, in space group P2/c, lies 20 meV per atom below the crystal."]}, "run_times": {"this_property": ["The learned potential PET-OMat, first guess at the structure, which DFT may not use (12 atoms): 9 s on 4 vCPUs (AMD EPYC).", "The learned potential PET-OMat, screening and relaxations of candidate slabs, 3 runs (at most 112 atoms): from 57 s (1 face) to 4.5 min (8 faces) on 16 vCPUs, summing to 7.5 min.", "r²SCAN relaxation in a fixed cell, 8 runs (cell with vacuum): from 65 s (24 atoms, 36 k-points, 5 steps) to 8.4 min (72 atoms, 12 k-points, 15 steps) on 16 vCPUs (AMD EPYC), summing to 26 min.", "r²SCAN single point, 12 runs: from 21 s (12 atoms, 810 k-points) to 3.1 min (72 atoms, 27 k-points, cell with vacuum) on 16 vCPUs (AMD EPYC), summing to 19 min.", "Together these used 14 vCPU-hours.", "These runs were for 8 cuts of its faces together."]}}